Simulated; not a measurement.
{"formula": "Ba3Mo2O6N2", "space_group": "R-3m", "property": "electronic permittivity and Born charges", "method": {"name": "HSE06 perturbation theory, with the ions held, on the structure from r²SCAN", "program": "dft", "known_error": "In our tests of HSE06 on 19 crystals without moments, the electronic permittivity was typically 2% from the measured one, and at worst 35% too low."}, "notes": ["The indices and the reflectance, at normal incidence, hold well below the gap and above the vibrations, and the polarisability is by Clausius and Mossotti's relation. A single permittivity is a mean over directions, and the single index and the reflectance follow from the mean electronic permittivity. The principal indices are listed lowest first, and the birefringence is their spread.", "Tensors have x along a and y in the plane of a and b, and a Born tensor is that of the atom at its site's listed position, with a row for each direction of the field. An element's sites are numbered in the structure's order.", "The remaining notes are on the crystal's structure and ground state.", "In a wide-gap oxide of Ti, V, Nb, Ta, Mo or W, the gap in r²SCAN is typically 0 to 15% below the measured edge of absorption, by our tests."], "caution": "Some of these results are doubtful; see the notes after them.", "structure": {"cell": {"a": 5.99, "c": 21.422}, "sites": [["Ba", "3a", 0, 0, 0], ["Ba", "6c", 0, 0, 0.2016], ["Mo", "6c", 0, 0, 0.4068], ["O", "18h", 0.167, 0.833, 0.1017], ["N", "6c", 0, 0, 0.3263]], "relaxed_in": "r²SCAN", "starting_structure": "a calculated one from the Materials Project"}, "values": {"electronic_permittivity": 3.78, "refractive_index": 1.95, "principal_refractive_indices": [1.901, 1.901, 2.03], "birefringence": 0.129, "reflectance_below_the_gap": 0.103, "electronic_polarisability_Å3_per_formula_unit": 25.5, "electronic_permittivity_tensor": [[3.62, 0, 0], [0, 3.62, 0], [0, 0, 4.12]], "born_charges_e": [{"site": "Ba1", "mean": 2.69, "tensor": [[2.96, 0, 0], [0, 2.96, 0], [0, 0, 2.15]]}, {"site": "Ba2", "mean": 3.12, "tensor": [[2.73, 0, 0], [0, 2.73, 0], [0, 0, 3.91]]}, {"site": "Mo", "mean": 3.69, "tensor": [[3.54, 0, 0], [0, 3.54, 0], [0, 0, 3.99]]}, {"site": "O", "mean": -2.08, "tensor": [[-2.65, 0.74, 0.67], [0.74, -1.8, -0.39], [0.96, -0.56, -1.79]]}, {"site": "N", "mean": -1.92, "tensor": [[-1.08, 0, 0], [0, -1.08, 0], [0, 0, -3.61]]}]}, "ground_state": {"method": "r²SCAN", "program": "dft", "energy_above_hull_meV_per_atom": 9, "magnetic_order": "none"}, "notes_on_the_results": {"notes": ["The structure's stability wasn't tested in HSE06. In r²SCAN a vibration at Γ is imaginary, at 32i cm⁻¹.", "The remaining notes are on the crystal's structure and ground state.", "The crystal lies 9 meV per atom above another structure of this formula, one from our own calculations in space group C2."]}, "run_times": {"this_property": ["HSE06 single point (13 atoms, 16 k-points): 8 s on 16 vCPUs (AMD EPYC).", "HSE06 DFPT permittivity and Born charges with their ground state (13 atoms, 16 k-points, further k-points of its own for the field's response): 32 s on 16 vCPUs (AMD EPYC).", "Together these used 11 vCPU-minutes."]}}